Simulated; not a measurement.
{"formula": "BaPdPtGe2", "space_group": "I-4m2", "property": "Bader charges", "method": {"name": "r²SCAN, with Bader's analysis of the density", "program": "our DFT code", "known_error": "In our tests on over 100 crystals, our DFT code's and VASP's mean charges of an element differed by 0.01 e in the median, and by about 0.3 e at most, in perchlorates, where our DFT code's match a calculation with all the electrons."}, "notes": ["A Bader charge is not an oxidation state: in a salt it's usually smaller, and in an alloy it also counts how the atoms share the space.", "Our own script averages the atoms' charges, and gives any maximum of the density on a bond between two like atoms of a non-metal or metalloid to those atoms.", "Electrons between the atoms, as in an electride, count as an atom's unless the density has a maximum there.", "The values leave out spin–orbit coupling."], "structure": {"cell": {"a": 4.441, "c": 11.349}, "sites": [["Ba", "2a", 0, 0, 0], ["Pd", "2c", 0, 0.5, 0.25], ["Pt", "2d", 0, 0.5, 0.75], ["Ge", "4e", 0, 0, 0.3522]], "relaxed_in": "r²SCAN", "starting_structure": "a calculated one from the Alexandria database"}, "values": {"mean_charges_e": {"Ba": 1.35, "Pd": -0.49, "Pt": -0.94, "Ge": 0.04}, "mean_basin_volumes_Å3": {"Ba": 26.3, "Pd": 20.4, "Pt": 24.1, "Ge": 20.6}}, "ground_state": {"method": "r²SCAN", "program": "our DFT code", "energy_above_hull_meV_per_atom": 42, "magnetic_order": "none"}, "run_times": {"this_property": ["Our DFT code, r²SCAN single point with Bader charges (5 atoms, 864 k-points): 28 s on 4 vCPUs (AMD EPYC)."]}}